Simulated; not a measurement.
{"formula": "C23H40N2O5", "space_group": "P1", "property": "spin–orbit splittings at the band edges", "method": {"name": "r²SCAN with spin–orbit coupling", "program": "dft", "known_error": "In our tests on 11 semiconductors with no atom heavier than tellurium, r²SCAN's split-off energies were typically 5% under the measured ones (in Carrier and Wei, arXiv:cond-mat/0403409), while its gaps are usually too narrow, and its spin splittings have had only one test against measurement (Sakano et al., arXiv:1205.3005)."}, "notes": ["The bands, and so the gap, were made self-consistent with spin–orbit coupling, with no atom moved.", "Coordinates of k are in the reciprocal axes of the conventional cell.", "The remaining notes are on the crystal's structure and ground state.", "In a crystal of molecules, the gap in r²SCAN+rVV10 was typically 35 to 45% narrower than by G₀W₀ in our tests."], "caution": "The crystal's structure or ground state is in some doubt; see the notes after the results.", "structure": {"cell": {"a": 4.979, "b": 9.464, "c": 13.382, "alpha": 73.79, "beta": 86.24, "gamma": 80.28}, "sites": [["C", "1a", 0, 0, 0], ["C", "1a", -0.0032, 0.2609, 0.5389], ["C", "1a", 0.0059, 0.4509, 0.3665], ["C", "1a", 0.0347, 0.9952, 0.8054], ["C", "1a", 0.0322, 0.458, 0.1716], ["C", "1a", 0.1278, 0.3548, 0.4671], ["C", "1a", 0.1273, 0.1651, 0.6358], ["C", "1a", 0.1839, 0.4249, 0.2733], ["C", "1a", 0.2356, 0.4346, 0.0852], ["C", "1a", 0.2975, 0.9294, 0.0188], ["C", "1a", 0.2089, 0.5168, 0.6812], ["C", "1a", 0.3662, 0.8653, 0.5001], ["C", "1a", 0.3551, 0.9803, 0.3042], ["C", "1a", 0.3727, 0.5152, 0.7723], ["C", "1a", 0.5254, 0.9298, 0.4017], ["C", "1a", 0.6566, 0.0565, 0.4156], ["C", "1a", 0.6617, 0.6658, 0.8131], ["C", "1a", 0.7319, 0.6855, 0.3814], ["C", "1a", 0.7581, 0.8108, 0.7759], ["C", "1a", 0.8689, 0.6147, 0.1398], ["C", "1a", 0.9109, 0.1051, 0.0683], ["C", "1a", 0.9255, 0.8514, 0.833], ["C", "1a", 0.9492, 0.0847, 0.886], ["H", "1a", 0.0364, 0.1935, 0.0517], ["H", "1a", 0.002, 0.6972, 0.1358], ["H", "1a", 0.0584, 0.1807, 0.8648], ["H", "1a", 0.1481, 0.648, 0.3711], ["H", "1a", 0.1298, 0.448, 0.0134], ["H", "1a", 0.0549, 0.6165, 0.6611], ["H", "1a", 0.2578, 0.97, 0.8033], ["H", "1a", 0.1976, 0.0731, 0.3102], ["H", "1a", 0.2396, 0.9566, 0.5242], ["H", "1a", 0.2356, 0.79, 0.4891], ["H", "1a", 0.1062, 0.4192, 0.701], ["H", "1a", 0.2836, 0.3087, 0.2928], ["H", "1a", 0.2547, 0.8915, 0.2946], ["H", "1a", 0.3355, 0.3655, 0.4808], ["H", "1a", 0.333, 0.8759, 0.1014], ["H", "1a", 0.3475, 0.4926, 0.2622], ["H", "1a", 0.3584, 0.3237, 0.1067], ["H", "1a", 0.3649, 0.845, 0.977], ["H", "1a", 0.2468, 0.5127, 0.8425], ["H", "1a", 0.3762, 0.5159, 0.0689], ["H", "1a", 0.4285, 0.0152, 0.9934], ["H", "1a", 0.3389, 0.5138, 0.6127], ["H", "1a", 0.5055, 0.8055, 0.5631], ["H", "1a", 0.4822, 1.0187, 0.2355], ["H", "1a", 0.4994, 0.1409, 0.4341], ["H", "1a", 0.5383, 0.4206, 0.7902], ["H", "1a", 0.6991, 0.1585, 0.0547], ["H", "1a", 0.6844, 0.882, 0.7012], ["H", "1a", 0.7317, 0.1294, 0.8757], ["H", "1a", 0.7665, 0.1074, 0.345], ["H", "1a", 0.7024, 0.6317, 0.1947], ["H", "1a", 0.7985, 0.0154, 0.4798], ["H", "1a", 0.7521, 0.1117, 0.6864], ["H", "1a", 0.7819, 0.6356, 0.0633], ["H", "1a", 0.7864, 0.2518, 0.5285], ["H", "1a", 0.8012, 0.4267, 0.3607], ["H", "1a", 0.8738, 0.9115, 0.0216], ["H", "1a", 0.889, 0.3778, 0.1828], ["H", "1a", 0.9305, 0.045, 0.1508], ["H", "1a", 0.9885, 0.7736, 0.9073], ["O", "1a", 0.3723, 0.1547, 0.6534], ["O", "1a", 0.5134, 0.6398, 0.3865], ["O", "1a", 0.4898, 0.6513, 0.7446], ["O", "1a", 0.7632, 0.8215, 0.3867], ["O", "1a", 0.7247, 0.5709, 0.8937], ["N", "1a", 0.9544, 0.088, 0.7029], ["N", "1a", 0.9749, 0.6062, 0.3676]], "relaxed_in": "r²SCAN+rVV10", "starting_structure": "a measured one from the Crystallography Open Database"}, "values": {"r²SCAN_gap_without_the_coupling_eV": 3.84, "r²SCAN_gap_with_the_coupling_eV": 3.84, "valence_top_at": "zone-boundary point k = (0, 0, 0.5)", "conduction_bottom_at": "zone-boundary point k = (0, 0.5, 0)", "valence_spin_splitting_meV": 0, "valence_spin_splitting_coefficient_α_eV_Å": "under 0.05", "conduction_spin_splitting_meV": 0, "conduction_spin_splitting_coefficient_α_eV_Å": "under 0.05"}, "ground_state": {"method": "r²SCAN+rVV10", "program": "dft", "energy_above_hull_meV_per_atom": 114, "magnetic_order": "none"}, "notes_on_the_results": {"notes": ["Without the coupling, neither edge is a threefold level that lies clear of the other bands, so no split-off energy is given.", "Spins at the valence edge: the band's two branches lie within 1 meV of each other. Near the zone-boundary point k = (0, 0, 0.5) they have no splitting that is linear in k, or one with a coefficient under 0.05 eV Å.", "Spins at the conduction edge: the band's two branches lie within 1 meV of each other. Near the zone-boundary point k = (0, 0.5, 0) they have no splitting that is linear in k, or one with a coefficient under 0.05 eV Å.", "The remaining notes are on the crystal's structure and ground state.", "The crystal's relaxation moved far from the starting structure.", "Its volume ends 5% smaller than in the measured structure from which it began. The calculation leaves out thermal and zero-point expansion."]}, "run_times": {"this_property": ["r²SCAN single point, 2 runs (70 atoms): 24 s (24 k-points) and 27 s (80 k-points) on 16 vCPUs.", "r²SCAN single point with band energies, 2 runs (70 atoms, 24 k-points): 22 s (bands at 45 k-points) and 28 s (bands at 80 k-points) on 16 vCPUs (AMD EPYC).", "r²SCAN+SOC single point with band energies (70 atoms, 24 k-points, with a search for the band edges over many further k-points): 89 s on 16 vCPUs (AMD EPYC).", "Together these used 51 vCPU-minutes."]}}